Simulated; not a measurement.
{"property": "core-level binding energies and their shifts (XPS)", "surface": "hydroxylated monoclinic ZrO₂(-111), with 4.5 bridging OH per nm²", "species": "What this step leaves on the surface.", "step": "First ligand exchange, on hydroxylated monoclinic ZrO₂(-111), with 4.5 bridging OH per nm²: Zr(NEtMe)₄ binds at O–H and loses NEtMe as HNEtMe", "equation": "O–H* + Zr(NEtMe)₄ → O–Zr(NEtMe)₃* + HNEtMe", "notation": "A star marks what is bound to the surface. NEtMe is ethylmethylamido.", "molecules": ["Zr(NEtMe)₄, tetrakis(ethylmethylamido)zirconium (TEMAZ)", "HNEtMe, ethylmethylamine"], "structure_from": "r²SCAN+rVV10 in our DFT code relaxed it, after a search with a learned potential. In that functional the step's energy is -3.16 eV, where a negative one is downhill. That doesn't show that the step occurs, and the product may have lower forms.", "series": ["Core levels after a step on several surfaces: Zr(NEtMe)₄ binds at X–H and loses NEtMe as HNEtMe, changing the surface", "Core levels after a step on hydroxylated monoclinic ZrO₂(-111), with 4.5 bridging OH per nm²: M(NEtMe)₄ binds at O–H and loses NEtMe as HNEtMe, changing the central atom M", "Core levels after a step on hydroxylated monoclinic ZrO₂(-111), with 4.5 bridging OH per nm²: ZrL₄ binds at O–H and loses L as HL, changing the ligand L", "Core levels after a step on hydroxylated monoclinic ZrO₂(-111), with 4.5 bridging OH per nm²: Zr(NEtMe)₄ loses one NEtMe after another, the first as it arrives from the gas, changing the number of ligands already lost"], "slab": "The slab was cut from the bulk crystal, with 3 trilayers, of which the lowest is held. Water was split on it, at places that were sought with the learned potential PET-MAD and ranked in r²SCAN+rVV10. Its back has the same ending, which is held too. Here its cell has 78 O, 37 Zr, 35 H, 9 C and 3 N in all, on 1.33 nm², which makes 0.75 of the added species per nm². Every OH bridges two Zr, whereas half of those on the like face of HfO₂ are terminal, so the two differ in their sites as well as their cation.", "definition": "A binding energy is the energy that takes one electron out of that atom's core shell, with the other electrons relaxed and the nuclei held, as in the main line of an X-ray photoelectron spectrum (XPS). It counts from the clean face's vacuum level, with the substrate's own lines held where they are on the clean face, as spectra are aligned in practice. A measured spectrum counts from the sample's Fermi level, and so lies several eV lower, so it's the distances between the lines here, the substrate's included, that compare with one. A shift is this line less the other, so that a positive one is a higher binding energy. Its initial-state part is the change in the depth of the shell's Kohn–Sham level without a hole, and its final-state part is the rest, which is negative where the hole is better screened. Satellites, multiplets and vibrations are left out.", "method": "Plane-wave PAW DFT in VASP 6.6.1, in r²SCAN, HSE06 and PBEsol, all on that one structure, with a cutoff of 450 eV, real-space projectors, Gaussian smearing of 0.05 eV, the Γ point, and the Coulomb kernel cut off across the vacuum. The PAW files are O, Zr_sv, H, C and N_GW. Each energy is the difference of two self-consistent total energies, with and without the hole (ΔSCF). The hole is spherical and has no spin, and the rest of the core is frozen. The runs have no spin. The electron leaves the slab. Our own classical correction turns the thin slab, with a hole in every cell, into a thick solid with one hole. It treats the hole as a charge in a layered dielectric (after Komsa and Pasquarello, Phys. Rev. Lett. 110, 095505, 2013), whose permittivity is the slab's own answer to a field in r²SCAN. With a hole the bands' fillings are held, with few or no empty bands, so VASP's warnings of too few bands and of their order are expected. The energy is minimised until a step gains under 3 meV, or for at most 16 steps (twice, if those still gain over 30), in PBEsol from the ground state's orbitals, and then in each other functional from the last one's. That aims at the state which grows out of the ground state, though where the hole pulls an empty level down, electrons can drift into it. Charges are Bader's, from critic2, and count the hole's own. They're only a rough guide to a shift, since a hole makes its atom's basin swell, and the border between two atoms of one element moves easily. So a species' gain of Bader electrons overstates what the hole draws from the slab, most of all where its atom is bonded to the surface. A bond here is a distance within about 0.4 Å of the sum of two covalent radii.", "scale": "The calculation gives only differences, so each functional is made to match one measured line of each element, which no shift depends on: Zr 3d5/2 at 178.8 eV from the Fermi level in zirconium (as given by the X-Ray Data Booklet), with HSE06 made to match r²SCAN on ZrCl4 gas instead; N 1s at 405.52 eV in NH3 gas (as given by Jana and Herbert, 2023); C 1s at 290.84 eV in CH4 gas (as given by Wang and Chong, 2025); O 1s at 539.9 eV in H2O gas (as given by Ozaki et al., 2016). ", "known_errors": "Our lab check was on OH, water and small molecules on oxides, half of them on TiO₂. r²SCAN missed 14 measured shifts between two lines of one element in one sample by 0.30 eV on average, or 11% of their mean size (HSE06 by 0.31 eV and PBEsol by 0.29 eV), and by 1.1 at most, and had the right sign in 14 of the 14 of 0.2 eV or more. It missed 4 distances between lines of unlike elements by 0.34 eV on average, or 0.16% (HSE06 by 0.26 eV and PBEsol by 0.53 eV), and by 0.5 at most. That met our own marks. It had no case like this one, with such a species on this sort of substrate, so these values' errors may be larger. A transition metal's own line in a compound is less sure: r²SCAN missed 6 measured shifts of Ti, Cr, Fe and Co between gases by 0.45 eV on average, or 18% (HSE06 by 0.30 eV). The scale of Zr is set in a metallic crystal, and carries over to other materials less well. On such scales r²SCAN's binding energies of gases were off from measurements by -0.1 to +0.1 eV for Sn, -1.2 to -0.3 eV for Ti, -1.1 to -0.3 eV for Cr, +0.3 to +0.4 eV for Fe and +0.2 to +0.9 eV for Co (at most 0.3%), and no other element was tested. A distance between such a line and another element's has that error too, and shifts between like compounds should be surer. On the molecules by which we chose the PAW files, r²SCAN's shifts differed on average from those of all-electron PySCF, whose whole core relaxes, by 0.05 eV for Zr (2%; 4 molecules; 0.05 eV in the final-state part alone), 0.04 eV for N (1%; 8 molecules; 0.02 eV in the final-state part alone), 0.05 eV for C (1%; 10 molecules; 0.03 eV in the final-state part alone) and 0.03 eV for O (2%; 8 molecules; 0.05 eV in the final-state part alone). In tests on a few insulators and semiconductors, a line moved by 0.03 eV on average and 0.16 at most with the holes twice as far apart, at the same coverage (21 holes, in PBEsol); by 0.03 eV on average and 0.10 at most with a thicker slab (9 holes, in PBEsol); by 0.01 eV on average and 0.08 at most with a finer k-mesh (15 holes, in PBEsol); by 0.03 eV on average and 0.13 at most with a cutoff of 600 eV and exact projectors (9 holes, in r²SCAN). Between our thin slabs of one compound, the distance of the substrate's own lines from each other varies by up to about 0.4 eV (0.7 in SrTiO₃). No shift of a surface species from a free molecule was checked against measurements, and such a one also has the error of the face's vacuum level. The lines are for this coverage, and include the field of the species in the other cells. In three PBEsol tests outside metals, a quarter of the coverage moved a line by 0.14 to 0.37 eV, or 14 to 27% of the species' change to the vacuum level. A line also depends on its structure: bonds 0.02 Å shorter moved one molecule's Hf 4f by 0.22 eV.", "substrate": {"about": "Its own lines are of a hole on one atom near the clean slab's middle, which is only 5 Å under its outermost atoms, moved by their initial-state shifts to the mean of that element's atoms there.", "binding_energy_eV": {"Zr 3d5/2": {"r²SCAN": 186.1, "HSE06": 186.12, "PBEsol": 185.78}, "O 1s": {"r²SCAN": 534.66, "HSE06": 534.63, "PBEsol": 534.83}}, "standard_deviation_of_those_atoms'_levels_in_r²SCAN_eV": {"Zr": 0.05, "O": 0.22}, "electronic_permittivity_in_the_slab's_middle_in_r²SCAN": 4.9, "change_of_the_vacuum_level_from_the_clean_face's_in_r²SCAN_eV": -0.31}, "lines": [{"line": "Zr 3d5/2", "atom": "Zr1", "which_is": "Zr in C9H24N3Zr, bonded to 3 N, and to 2 O of the surface", "atoms_like_it_with_itself": 1, "bond_lengths_ang": {"N": [2.09, 2.18, 2.23], "surface O": [1.91, 2.23]}, "height_over_the_clean_face's_outermost_heavy_atom_ang": 1.2, "binding_energy_eV": {"r²SCAN": 185.27, "HSE06": 185.27, "PBEsol": 185.0}, "shifts": [{"from": "the substrate's own line", "eV": {"r²SCAN": -0.83, "HSE06": -0.85, "PBEsol": -0.78}, "initial-state_part_in_r²SCAN_eV": -0.79, "final-state_part_in_r²SCAN_eV": -0.04}, {"from": "free Zr(NEtMe)4's Zr bonded to 4 N", "eV": {"r²SCAN": 0.12, "HSE06": 0.12, "PBEsol": 0.13}, "initial-state_part_in_r²SCAN_eV": 0.94, "final-state_part_in_r²SCAN_eV": -0.82}], "in_r²SCAN": {"bader_charge_without_and_with_the_hole_e": [2.43, 2.38], "species'_gain_of_bader_electrons_with_the_hole": 0.4, "correction_for_the_hole's_images_already_included_eV": 2.75}}, {"line": "N 1s", "atom": "N2", "which_is": "N in C9H24N3Zr, bonded to 2 C and Zr, and to Zr of the surface", "atoms_like_it_with_itself": 2, "bond_lengths_ang": {"C": [1.47, 1.47], "Zr": [2.18], "surface Zr": [2.55]}, "height_over_the_clean_face's_outermost_heavy_atom_ang": 1.1, "binding_energy_eV": {"r²SCAN": 402.46, "HSE06": 402.55, "PBEsol": 402.64}, "shifts": [{"from": "free Zr(NEtMe)4's N bonded to 2 C and Zr", "eV": {"r²SCAN": -0.19, "HSE06": -0.13, "PBEsol": -0.19}, "initial-state_part_in_r²SCAN_eV": 0.82, "final-state_part_in_r²SCAN_eV": -1.01}], "in_r²SCAN": {"bader_charge_without_and_with_the_hole_e": [-1.31, -1.21], "species'_gain_of_bader_electrons_with_the_hole": 0.22, "range_of_the_like_atoms'_initial-state_shifts_from_this_one_eV": [0.0, 0.11], "correction_for_the_hole's_images_already_included_eV": 2.69}}, {"line": "C 1s", "atom": "C3", "which_is": "C in C9H24N3Zr, bonded to 3 H and N", "atoms_like_it_with_itself": 3, "bond_lengths_ang": {"H": [1.09, 1.09, 1.1], "N": [1.47]}, "height_over_the_clean_face's_outermost_heavy_atom_ang": 1.4, "binding_energy_eV": {"r²SCAN": 289.93, "HSE06": 289.97, "PBEsol": 289.89}, "shifts": [{"from": "free Zr(NEtMe)4's C bonded to 3 H and N (the mean of 4 such atoms, at 290.77 eV in r²SCAN, which lie from 290.72 to 290.89)", "eV": {"r²SCAN": -0.85, "HSE06": -0.83, "PBEsol": -0.85}, "initial-state_part_in_r²SCAN_eV": 0.3, "final-state_part_in_r²SCAN_eV": -1.15}], "in_r²SCAN": {"bader_charge_without_and_with_the_hole_e": [0.28, -0.82], "species'_gain_of_bader_electrons_with_the_hole": 0.17, "range_of_the_like_atoms'_initial-state_shifts_from_this_one_eV": [-0.06, 0.05], "correction_for_the_hole's_images_already_included_eV": 2.7}}, {"line": "N 1s", "atom": "N4", "which_is": "N in C9H24N3Zr, bonded to 2 C and Zr", "atoms_like_it_with_itself": 1, "bond_lengths_ang": {"C": [1.45, 1.45], "Zr": [2.09]}, "height_over_the_clean_face's_outermost_heavy_atom_ang": 3.3, "binding_energy_eV": {"r²SCAN": 402.08, "HSE06": 402.12, "PBEsol": 402.29}, "shifts": [{"from": "free Zr(NEtMe)4's N bonded to 2 C and Zr", "eV": {"r²SCAN": -0.57, "HSE06": -0.55, "PBEsol": -0.54}, "initial-state_part_in_r²SCAN_eV": 0.27, "final-state_part_in_r²SCAN_eV": -0.84}], "in_r²SCAN": {"bader_charge_without_and_with_the_hole_e": [-1.3, -1.22], "species'_gain_of_bader_electrons_with_the_hole": 0.21, "correction_for_the_hole's_images_already_included_eV": 2.92}}, {"line": "C 1s", "atom": "C5", "which_is": "C in C9H24N3Zr, bonded to 2 H, N and C", "atoms_like_it_with_itself": 3, "bond_lengths_ang": {"H": [1.1, 1.1], "N": [1.47], "C": [1.52]}, "height_over_the_clean_face's_outermost_heavy_atom_ang": 1.8, "binding_energy_eV": {"r²SCAN": 290.16, "HSE06": 290.22, "PBEsol": 290.16}, "shifts": [{"from": "free Zr(NEtMe)4's C bonded to 2 H, N and C", "eV": {"r²SCAN": -0.61, "HSE06": -0.61, "PBEsol": -0.64}, "initial-state_part_in_r²SCAN_eV": 0.48, "final-state_part_in_r²SCAN_eV": -1.09}], "in_r²SCAN": {"bader_charge_without_and_with_the_hole_e": [0.36, -0.7], "species'_gain_of_bader_electrons_with_the_hole": 0.16, "range_of_the_like_atoms'_initial-state_shifts_from_this_one_eV": [-0.22, 0.14], "correction_for_the_hole's_images_already_included_eV": 2.75}}, {"line": "C 1s", "atom": "C6", "which_is": "C in C9H24N3Zr, bonded to 3 H and C", "atoms_like_it_with_itself": 3, "bond_lengths_ang": {"H": [1.09, 1.09, 1.09], "C": [1.52]}, "height_over_the_clean_face's_outermost_heavy_atom_ang": 2.1, "binding_energy_eV": {"r²SCAN": 289.24, "HSE06": 289.25, "PBEsol": 289.23}, "shifts": [{"from": "free Zr(NEtMe)4's C bonded to 3 H and C", "eV": {"r²SCAN": -0.85, "HSE06": -0.85, "PBEsol": -0.86}, "initial-state_part_in_r²SCAN_eV": 0.23, "final-state_part_in_r²SCAN_eV": -1.08}], "in_r²SCAN": {"bader_charge_without_and_with_the_hole_e": [-0.02, -1.12], "species'_gain_of_bader_electrons_with_the_hole": 0.13, "range_of_the_like_atoms'_initial-state_shifts_from_this_one_eV": [-0.1, 0.25], "correction_for_the_hole's_images_already_included_eV": 2.78}}, {"line": "Zr 3d5/2", "atom": "Zr7", "which_is": "surface Zr bonded to 6 O, and to N of the species", "atoms_like_it_with_itself": 2, "bond_lengths_ang": {"O": [2.08, 2.08, 2.09, 2.18, 2.2, 2.31], "species N": [2.55]}, "height_over_the_clean_face's_outermost_heavy_atom_ang": -1.5, "binding_energy_eV": {"r²SCAN": 186.07, "HSE06": 186.12, "PBEsol": 185.74}, "shifts": [{"from": "the substrate's own line", "eV": {"r²SCAN": -0.04, "HSE06": -0.01, "PBEsol": -0.04}, "initial-state_part_in_r²SCAN_eV": 0.0, "final-state_part_in_r²SCAN_eV": -0.04}], "in_r²SCAN": {"bader_charge_without_and_with_the_hole_e": [2.64, 2.66], "range_of_the_like_atoms'_initial-state_shifts_from_this_one_eV": [0.0, 0.2], "correction_for_the_hole's_images_already_included_eV": 2.46}}, {"line": "O 1s", "atom": "O8", "which_is": "surface O bonded to 3 Zr, and to Zr of the species", "atoms_like_it_with_itself": 1, "bond_lengths_ang": {"Zr": [2.2, 2.22, 2.34], "species Zr": [2.23]}, "height_over_the_clean_face's_outermost_heavy_atom_ang": -0.9, "binding_energy_eV": {"r²SCAN": 534.5, "HSE06": 534.53, "PBEsol": 534.66}, "shifts": [{"from": "the substrate's own line", "eV": {"r²SCAN": -0.17, "HSE06": -0.1, "PBEsol": -0.17}, "initial-state_part_in_r²SCAN_eV": -0.08, "final-state_part_in_r²SCAN_eV": -0.09}], "in_r²SCAN": {"bader_charge_without_and_with_the_hole_e": [-1.37, -0.85], "correction_for_the_hole's_images_already_included_eV": 2.52}}, {"line": "O 1s", "atom": "O9", "which_is": "surface O bonded to Zr, and to Zr of the species", "atoms_like_it_with_itself": 1, "bond_lengths_ang": {"Zr": [2.06], "species Zr": [1.91]}, "hydrogen_bonds": ["accepted from O, 2.04 Å from the H"], "height_over_the_clean_face's_outermost_heavy_atom_ang": 0.3, "binding_energy_eV": {"r²SCAN": 534.35, "HSE06": 534.31, "PBEsol": 534.51}, "shifts": [{"from": "the substrate's own line", "eV": {"r²SCAN": -0.31, "HSE06": -0.33, "PBEsol": -0.31}, "initial-state_part_in_r²SCAN_eV": -0.25, "final-state_part_in_r²SCAN_eV": -0.06}], "in_r²SCAN": {"bader_charge_without_and_with_the_hole_e": [-1.23, -0.77], "correction_for_the_hole's_images_already_included_eV": 2.61}}], "agreement_of_the_functionals": {"shifts_whose_sign_they_agree_on": 9, "shifts_whose_sign_they_disagree_on": 0, "other_shifts_within_0.1_eV_of_zero_in_one_or_more": 1, "their_mean_span": "0.04 eV, or 8% of the shifts' mean size"}, "clean_face's_top_atoms'_binding_energies_in_r²SCAN_eV": ["O bonded to H and 2 Zr, 0.0 Å deep: 535.68", "O bonded to H and 2 Zr, 0.3 Å deep: 536.22", "Zr bonded to 7 O, 1.2 Å deep: 186.55", "O bonded to 3 Zr, 1.2 Å deep: 534.07", "Zr bonded to 6 O, 1.7 Å deep: 185.88", "O bonded to 4 Zr, 2.6 Å deep: 534.58", "Zr bonded to 7 O, 2.0 Å deep: 186.24", "O bonded to 3 Zr, 1.8 Å deep: 534.34", "O bonded to 3 Zr, 2.8 Å deep: 534.17"], "structure": {"about": "In Å, with z along the outward normal. The atoms with lines are numbered, and the rest of the species and the slab's nearest atoms follow.", "cell_ang": [[11.97, 0.0, 0.0], [-4.981, 11.115, 0.0], [0.0, 0.0, 25.0]], "atoms": ["Zr1 0.00 0.00 0.00", "N2 1.06 -1.90 -0.16", "C3 2.47 -1.62 0.16", "N4 -0.55 0.03 2.02", "C5 0.66 -3.10 0.58", "C6 -0.83 -3.21 0.86", "Zr7 1.04 -1.98 -2.71", "O8 0.62 0.11 -2.14", "O9 -1.69 0.02 -0.89", "C -2.98 0.57 1.87", "C -1.78 0.27 2.75", "C 0.50 -0.32 2.96", "H -3.21 -0.26 1.21", "H -2.81 1.45 1.24", "H -3.86 0.77 2.50", "H -1.63 1.10 3.46", "H -2.01 -0.61 3.38", "H 0.64 0.46 3.73", "H 1.47 -0.44 2.46", "H 0.28 -1.26 3.49", "H -1.41 -3.14 -0.06", "H -1.15 -2.41 1.53", "H -1.05 -4.17 1.33", "H 1.20 -3.12 1.54", "H 1.01 -4.00 0.04", "H 2.82 -0.72 -0.36", "H 3.11 -2.45 -0.15", "H 2.63 -1.50 1.24", "C 2.76 3.46 0.92", "C 2.00 2.14 0.94", "N 0.93 2.02 -0.07", "C -0.19 2.90 0.33", "H 3.54 3.46 1.68", "H 2.10 4.31 1.14", "H 3.23 3.65 -0.05", "H 1.55 2.01 1.94", "H 2.70 1.32 0.80", "H 0.05 3.96 0.21", "H -0.46 2.72 1.38", "H -1.08 2.72 -0.28", "H -2.65 -1.76 -1.16", "Zr -1.57 0.47 -2.90", "O 1.01 -2.33 -4.76", "O -0.25 -3.53 -2.22", "O 3.02 -1.35 -2.93", "H -1.67 -5.09 -0.82", "H 4.80 -1.30 -0.87", "H 3.86 1.66 -1.01", "O 2.28 -3.75 -2.40", "O 3.30 1.08 -1.53", "Zr 1.53 2.11 -2.43", "O -1.05 -1.46 -3.54", "O -3.14 -2.51 -1.54", "O 5.19 -2.09 -1.25", "O 2.96 3.67 -2.46", "O 0.43 3.94 -2.18", "O -0.28 2.05 -3.71", "O -3.55 -0.11 -2.84", "H 2.97 -5.64 -1.03", "O 2.47 -6.33 -1.49", "Zr 0.73 -5.41 -2.48", "O 2.54 1.24 -4.05", "O -2.63 2.32 -2.75", "O -1.21 -5.84 -1.22"]}, "run_times": ["the ground state of a slab in VASP, in PBEsol and then r²SCAN and then HSE06, with its answer to a field (162 atoms): 4,106 s on 16 vCPUs (AMD EPYC).", "a core hole of a slab in VASP, in PBEsol and then r²SCAN and then HSE06, 9 runs (162 atoms): 2,068 to 3,206 s each on 16 vCPUs (AMD EPYC, Intel Xeon)."]}